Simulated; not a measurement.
{"formula": "AmZn5", "space_group": "P6/mmm", "property": "optical response and colour of a metal", "method": {"name": "r²SCAN", "program": "dft", "known_error": "In our tests on 21 metals, its reflectance near 633 nm missed the measured one by 4 percentage points in the median, but by 19 to 28 in copper, TiN and AuAl₂, and in an earlier test by 38 in VN."}, "notes": ["The spectrum is that of independent particles, without local fields or spin–orbit coupling. The free electrons' damping isn't calculated, but taken as 0.1 eV. The transitions between bands are smeared by 0.1 eV, and their lifetimes, which would smooth peaks and dips, are left out.", "A reflectance is a flat surface's at normal incidence, and the colour is that of its mirror reflection in daylight. They and ε are means over polarisations. The film is free-standing and has that mean ε, and the sunlight is AM1.5G. The sphere is far smaller than the wavelength, and a value for a range is a mean over photon energy. The dip is the lowest clear local minimum from 390 to 750 nm, and its place is only rough.", "The lowest plasmon is taken as the first energy at which ε₁ rises through zero with an ε₂ under 2, or under 5 if that zero is sharp. The strongest peak of energy loss can lie far higher. Over 8 eV ε₁ often grazes zero, so the plasmon can be many eV wide, and another zero could have counted. Its energy hasn't been tested against measurement.", "The remaining notes are on the crystal's structure and ground state.", "Nearly all the compounds of Am from which the hull is built are copies of like elements' compounds, so a missing competing phase is likelier than usual.", "A partly filled 5f shell has several states in r²SCAN, and a calculation can end in one that is up to 0.1 eV per atom above the lowest, with another gap and another ranking of the magnetic orders. In our tests, r²SCAN's volumes for metals with moments on americium ran from 4 to 15% too large. In our tests against measurement, r²SCAN bound trivalent americium too weakly, by about 0.8 eV for each Am atom, and tetravalent by 0.4. So it can make americium divalent where it really isn't.", "The ground state's moments on americium are the spins alone, without the orbital moments that spin–orbit coupling brings. In trivalent americium, the usual kind, the orbital moment cancels the spin, so americium may really have no moment.", "DFT can miss strong correlation in the 5f bands of americium, so the real states at the Fermi level may be quite different.", "r²SCAN can give a metal moments that are too large, or that the real one lacks, and can choose the wrong order."], "caution": "Some of these results are doubtful; see the notes after them.", "structure": {"cell": {"a": 5.334, "c": 4.204}, "sites": [["Am", "1a", 0, 0, 0], ["Zn", "2c", "1/3", "2/3", 0], ["Zn", "3g", 0.5, 0, 0.5]], "relaxed_in": "r²SCAN", "starting_structure": "a guess, made by putting other elements into another crystal's structure, with its cell estimated from like compounds, by learned potentials and a fit to DFT's volumes"}, "values": {"unscreened_plasma_energy_of_free_electrons_eV": 4.25, "least_unscreened_plasma_energy_over_polarisations_eV": 4.1, "polarisation_of_plasmon_and_onset": "none, as they are those of the mean ε", "lowest_plasmon_eV": 12.43, "interband_onset_eV": null, "reflectance_percent": {"450 nm": 59, "550 nm": 57, "633 nm": 58, "650 nm": 58}, "permittivity_at_633_nm": {"ε1": -2.9, "ε2": 23}, "dip_in_reflectance": {"wavelength_nm": 490, "reflectance_percent": 54}, "interband_ε2": {"0.5 eV": 63, "0.75 eV": 66, "1 eV": 46, "1.25 eV": 28, "1.5 eV": 21, "2 eV": 22, "3 eV": 18, "5 eV": 5.5}, "plasmonic_quality_−ε1/ε2_at_633_nm": 0.13, "colour_CIELAB": {"L*": 80, "a*": 3, "b*": -1, "C*": 3}, "sunlight_absorbed_by_an_opaque_piece_percent": 36, "daylight_through_a_10_nm_film_percent": 21, "width_of_hyperbolic_range_eV": 0.0, "absorption_of_a_small_sphere_in_water_um2_per_um3": {"400 to 700 nm": 12, "700 to 1350 nm": 5.2}, "mean_interband_ε2_from_800_to_2500_nm": 44}, "ground_state": {"method": "r²SCAN", "program": "dft", "energy_above_hull_meV_per_atom": 0, "magnetic_order": "antiferromagnetic"}, "notes_on_the_results": {"notes": ["The free electrons' plasma energy is 4.25 eV (4.3 across c and 4.1 along c). With the transitions between bands, the lowest plasmon lies at 12.43 eV, where the mean ε₁ rises through zero and ε₂, with the free electrons' part, is 0.75.", "The mean ε₂ of the transitions between bands is already over 1 at 0.3 eV, the lowest energy that is looked at, so no onset is given. A clear window, in which it stays under 1 just above the plasmon, is looked for only where the plasmon lies under 5 eV.", "At 633 nm, by axis, ε is 0.24 + 23i across c and −9.2 + 23i along c. Depending on the polarisation, it reflects 55% across c and 64% along c, a contrast of 10 points by the unrounded values.", "The absorption of a small sphere of it in water has no strong, clear peak between 0.5 and 5 eV, but rises to 93 μm² per μm³ by 5 eV. The sphere's plasmon needs ε₁ near −3.5 and a small ε₂.", "From 1.56 eV to 2.22 eV, ε₁ is negative for one polarisation and positive for another, and that is the widest of several such stretches. But to count as hyperbolic it has to be larger in size than ε₂ in both, and no such range is 0.05 eV wide. Within that stretch it comes nearest at 1.80 eV, where ε is 0.32 + 22i across c and −4.1 + 26i along c.", "These are the figures of the magnetic order that is given, and can change much with that order. The plasma energy and colour can be far off if the moments are false. Correlation, which makes the electrons of a narrow f band heavier, is left out, so the real plasma energies are probably lower. Its magnetic order, with its orbitals, has less symmetry than the structure, and so adds to any difference between polarisations. Domains, or warmth, would average that part out. r²SCAN misplaces the f levels of Am, so the transitions from or to them are unreliable.", "The remaining notes are on the crystal's structure and ground state.", "A non-collinear magnetic order, of which none was calculated, is likely to be lower.", "In its magnetic order, a distortion strains the crystal by up to 0.5% and shifts atoms by up to 0.02 Å, which is averaged out in the structure that is given.", "Spin–orbit coupling takes the ground state's density of states at the Fermi level from 0.41 to 0.55 per eV per atom."]}, "run_times": {"this_property": ["r²SCAN single point with independent-particle optics (12 atoms, 500 k-points, 86 empty bands, k·p interpolation between the k-points, spin-polarised): 43 min on 16 vCPUs (AMD EPYC)."]}}